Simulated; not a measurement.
{"fragment": "Al(C2H5)3", "formula": "AlC6H15", "covered_by": "dmap*, 2 in the cell, or 1.1 a nm²", "abbreviations": {"dmap": "1-dimethylamino-2-propoxide, C5H12NO"}, "face": "θ-CuAl₂(001)", "about": "Part of a network of reactions for the thermal atomic layer deposition of CuAl2 on itself. The slab was cut from the crystal at rev-vdW-DF2's lattice (a = 6.044, c = 4.870 Å), and is 7.1 Å thick, with its lowest 55% of atoms held and Al outermost. In rev-vdW-DF2 it had the lowest surface energy of 29 endings of 9 low-index faces that aren't polar, each in its smallest cell, at chemical potentials midway between those of the film's equilibria with its two neighbouring solids. In rev-vdW-DF2's tests of this slab with Cl, CO and an adatom, a finer k-mesh than the energies' moved an energy of adsorption by up to 0.07 eV (5.8%), a wider cell (where the site was the same) by 0.02 eV (1.8%), and more held layers by 0.10 eV (8.0%), where the percentages are of those energies' mean size. The film is taken to be this form of the crystal, though it may grow in another, or be amorphous.", "method": "Plane-wave PAW DFT in our DFT code. rev-vdW-DF2 made the structures and vibrations, from starts that learned potentials proposed, and r²SCAN+rVV10, optB88-vdW and RPBE are single points on those structures. optB88-vdW is close kin to rev-vdW-DF2, so their agreement shows little. RPBE has no dispersion, so it binds large fragments too weakly, to the slab and to each other. A star marks what is adsorbed. Energies are electronic, with no zero-point energy unless they say so. PET-MAD ran with D3 dispersion. The slab is Al80Cu30, with its lowest 60 atoms held, in a cell of 1.83 nm² by 27.5 Å, with a dipole correction. Its k-mesh is 2×2 shifted for structures and 3×3 for energies, which are extrapolated from a Gaussian smearing of 0.2 eV. Each energy had a search for lower electronic states. rev-vdW-DF2's also tested for a magnet, and the other methods have spin only where it found one. In a bond or a structure the slab's atoms are marked (s) and the layer's (l), and z is from the slab's highest atom under the layer alone. Atoms count as bonded within 1.22 times the sum of their covalent radii plus 0.1 Å, and hollows of different stacking aren't told apart. Wavenumbers are with the slab held still, so by the reduced mass the stretch of a bond to one of its atoms is too low, by up to about half where that atom is much the lighter. The layer is held still too, so the stretch of a heavy atom's bond to one of its light atoms can be several times too low. The layer's copies are spectators, and whatever the equation names is added to them. Every structure has that same count, which stay whole on the slab but are arranged anew, and its energy is taken against the layer alone, as its own search arranged it, which needn't be the lowest way. What is added can squeeze the spectators into the rest of a small cell, which can cost more than on a wide face at this coverage. Only a metal atom that is added, bare or in a complex, may bond to spectators, and not if one of its ligands is their like. Any other bond to one counts as another species, and so as another step. Whether such a layer would form, or last at a process's temperature, isn't tested here.", "the_layer_alone_in_rev-vdW-DF2": {"copies_by_their_bonds": {"N to 1 Al; O to 2 Al": 2}, "it_rebuilds_the_face": "It moves atoms of the slab by up to about 0.8 Å."}, "known_errors": ["Against 9 binding energies of H, O and small molecules on Ru, Rh and Ir, derived from measurements, the mean absolute error was 0.33 eV (29% of the mean size) in rev-vdW-DF2, 0.49 (43%) in r²SCAN+rVV10, 0.33 (29%) in optB88-vdW and 0.29 (25%) in RPBE. In rev-vdW-DF2, all of them were too strong. RPBE's error is mostly that of NH₃ and two alkanes, which it binds too weakly or not at all. In rev-vdW-DF2, 7 differences between them of over 0.2 eV (0.61 on average) were 25% off, and 100% had the right sign. So rev-vdW-DF2 missed our pass mark (0.2 eV and 25%, with differences under 50% off and 85% right in sign). Trends between faces are barely tested. No measured case had a halogen, a precursor or a large ligand, or was on Mo or a compound.", "In all 26 whole reactions that were checked against tabulated enthalpies (of metal halides, carbonyls and RuO₄), all four methods put the way from the gaseous precursor to the film too far uphill, by a mean 1.6 to 1.9 eV a molecule (47% to 57% of the mean size). Their spread doesn't show this error, and how it's shared among the steps is unknown.", "That check is of clean faces. Among spectators only two values were checked, water's binding among O on Ru and CO's barrier to burning among O on Rh (with 0.44 of a layer, against the measured 0.5), and the mean absolute error was 0.18 eV (20% of the mean size) in rev-vdW-DF2, 0.33 (37%) in r²SCAN+rVV10, 0.18 (21%) in optB88-vdW and 0.27 (30%) in RPBE. These are too few for a pass.", "A lower arrangement may exist. A fragment that is no step's reactant has seldom had such a start.", "Of 161 random states and tops on covered faces, a search twice as long from another seed found one lower by over 0.1 eV for 29 (18%), by 1.12 eV at most, and only a higher one for 25. It found one for 1 of the 2 that had none.", "In 14 random cases with no spin in the narrower cells, VASP's r²SCAN+rVV10 gave the saddles' heights over their two ends within 0.008 eV of this program's on average (1.0% of their mean size), and 0.04 eV at worst."], "search": "The learned potential PET-MAD relaxed 56 starts, and then 32 changes to the lowest. The starts brought the free molecule down onto the layer or into a hole in it, or took its poses from the clean face, so a lower form may lie behind a barrier. Some were set aside, as it broke up (6 starts). Another learned potential relaxed the lowest again. DFT relaxed 5 of the proposed structures.", "reaction": "Al(C2H5)3(g) → Al(C2H5)3*", "its_energy_eV": {"covered": {"rev-vdW-DF2": -1.31, "r²SCAN+rVV10": -1.3, "optB88-vdW": -1.51, "RPBE": 0.08, "range": "1.59 eV, 151% of their mean size (0.21 eV without RPBE)", "signs": "differ, but only by RPBE's"}, "clean": {"rev-vdW-DF2": -1.23, "r²SCAN+rVV10": -1.34, "optB88-vdW": -1.29, "RPBE": -0.02}}, "rise_from_the_clean_face_eV": {"rev-vdW-DF2": -0.08, "r²SCAN+rVV10": 0.04, "optB88-vdW": -0.22, "RPBE": 0.09, "range": "0.31 eV, 288% of their mean size (0.26 eV without RPBE)", "signs": "differ"}, "entrance": "PET-MAD pressed the molecule through the layer onto the slab and lifted it off in several ways, and DFT relaxed only the highest point of the lowest one or two, with the height of its centre held and springs that keep its bonds from stretching far, which can raise it. A point whose layer then moved by over 0.8 Å is passed over, so the easiest way in may be lower. It lay 5.9 Å from the slab, and at -0.14 eV against the free molecule in rev-vdW-DF2. So no clear barrier over the gas was seen, but the potential may hide one further in.", "in_rev-vdW-DF2": {"bonded": "Al to 2 Al; C to 1 Al", "bonded_on_the_clean_face": "Al to 2 Al; C to 1 Al", "bonds_to_the_slab_Å": {"Al1–Al(s)": [2.63, 2.86], "C2–Al(s)": [2.18]}, "own_bonds_Å": {"Al1–C2": 2.31, "C2–C5": 1.53, "Al1–C9": 2.03, "C9–C12": 1.53, "Al1–C16": 2.0, "C16–C19": 1.54}, "bader_charge_e": "not given, as its basins were doubtful", "work_function_eV": {"the_layer_alone": 2.5, "with_it": 2.77}, "wavenumbers_cm-1": "48 57 58 63 75 92 105 119 128 134 170 184 215 223 232 246 274 297 360 489 504 543 585 616 872 878 894 917 924 942 973 980 985 1150 1154 1166 1189 1200 1209 1346 1346 1353 1378 1385 1392 1428 1430 1436 1441 1444 1449 2820 2846 2867 2872 2881 2887 2894 2896 2915 2925 2938 2946 2949 2959 2999", "to_the_nearest_spectators_Å": ["H18–H(l) 2.16", "H7–H(l) 2.41"], "structure_Å": "Al1 0.00 0.00 2.19; C2 0.46 -2.27 2.12; H3 1.35 -2.84 1.80; H4 0.91 -1.70 2.96; C5 -0.61 -3.21 2.69; H6 -1.53 -2.68 2.94; H7 -0.87 -3.99 1.95; H8 -0.25 -3.73 3.60; C9 1.70 0.85 2.89; H10 2.06 1.56 2.11; H11 1.39 1.50 3.73; C12 2.88 -0.03 3.32; H13 3.75 0.55 3.67; H14 2.60 -0.71 4.15; H15 3.23 -0.67 2.49; C16 -1.49 0.02 3.53; H17 -1.15 -0.41 4.49; H18 -2.32 -0.63 3.19; C19 -2.02 1.45 3.75; H20 -1.22 2.12 4.11; H21 -2.84 1.50 4.48; H22 -2.39 1.89 2.80; Al(s) -0.56 1.05 -0.16; Al(s) 0.09 -1.85 0.01; H(l) -4.26 -0.12 2.40; H(l) -1.04 -6.39 2.01"}, "notes": ["Some of the clean face's values are from a cell of another width."], "doubts": ["Some of these results are doubtful; see the notes after them."], "notes_on_the_results": {"doubts": ["On PET-MAD 6 of 56 starts of Al(C2H5)3* broke up, so it may split where it reaches the slab, as most of those starts put it in a ready hole in the layer. Its state is only the lowest that stayed whole."]}, "run_times": ["a search for a fragment's layers with the learned potential PET-MAD (300 atoms): 11,188 s on 16 vCPUs (AMD EPYC).", "anneals by molecular dynamics, and relaxations with a learned potential, and not DFT (148 atoms): 99 s on one shared H100.", "relaxations with a learned potential, and not DFT, 2 runs (148 to 170 atoms): 2 s each on one shared H100.", "rev-vdW-DF2 relaxation of a slab in our DFT code, 10 runs (148 to 170 atoms): 230 to 789 s each on 16 vCPUs (AMD EPYC, Intel Xeon).", "rev-vdW-DF2 single point on a slab in our DFT code, with a search for lower electronic states, 5 runs (148 to 170 atoms): 37 to 1,023 s each on 16 vCPUs (AMD EPYC, Intel Xeon).", "a search for a fragment's poses with the learned potential PET-MAD (132 atoms): 2,181 s on 16 vCPUs (AMD EPYC).", "a search for a fragment's poses among spectators with the learned potential PET-MAD (170 atoms): 1,608 s on 16 vCPUs (AMD EPYC).", "r²SCAN+rVV10 single point on a slab in our DFT code, with a search for lower electronic states, 4 runs (148 to 170 atoms): 221 to 319 s each on 16 vCPUs (AMD EPYC).", "optB88-vdW single point on a slab in our DFT code, with a search for lower electronic states, 4 runs (148 to 170 atoms): 99 to 253 s each on 16 vCPUs (AMD EPYC, Intel Xeon).", "RPBE single point on a slab in our DFT code, with a search for lower electronic states, 4 runs (148 to 170 atoms): 79 to 265 s each on 16 vCPUs (AMD EPYC, Intel Xeon).", "rev-vdW-DF2 force constants of an adsorbate by finite differences in our DFT code, 4 runs (170 atoms): 891 to 2,390 s each on 16 vCPUs (AMD EPYC, Intel Xeon).", "rev-vdW-DF2 relaxation with a molecule's height held in our DFT code, with the learned potential PET-MAD choosing the steps, 2 runs (170 atoms): 160 to 213 s each on 16 vCPUs (AMD EPYC).", "a run of our DFT code that needed more memory (170 atoms): 270 s on 16 vCPUs (AMD EPYC).", "rev-vdW-DF2 single point on a slab in our DFT code, with a search for lower electronic states (170 atoms): 252 s on 32 vCPUs (Intel Xeon)."]}